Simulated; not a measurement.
{"formula": "Na4Mn3CrSe8", "space_group": "R-3m", "property": "relaxed structure and formation energy", "method": {"name": "r²SCAN", "program": "dft", "known_error": "On magnetic metals in our tests, it missed measured formation enthalpies by 0.08 eV per atom and volumes by 2% on average. Its competing phases and elements may have used any of our builds. Put on one zero, their energies agreed within 0.13 meV per atom in nine of ten, but about one magnetic run in fifty ended in another state."}, "notes": ["A learned potential took the relaxation's first steps, and DFT finished it. No distortion of lower symmetry was looked for, except any that an order of spins or orbitals brings, so the crystal may be unstable against one.", "The hull is built from a list of measured and predicted phases of these elements, in the same method. Most of those were relaxed by a learned potential and then loosely by DFT, which in a few left the potential's cell as it was.", "In our tests the cohesive energies of 22 transition metals missed by 0.4 eV per atom on average, and a compound carries its elements' errors in proportion.", "The states at the Fermi level are averaged over about 0.1 eV.", "A label such as Na1 counts that element's sites, in the structure's order.", "Our list of phases has no other structure of this formula, so none was compared.", "Without a U, r²SCAN can turn an insulating sulfide or selenide with moments into a metal, as r²SCAN did GaV₄S₈ in our tests, though most such metals had no gap in HSE06 either.", "r²SCAN can give a metal moments that are too large, or that the real one lacks, and can choose the wrong order."], "values": {"formation_energy_eV_per_atom": -1.03, "energy_above_hull_meV_per_atom": 2, "cohesive_energy_eV_per_atom": 3.39, "band_gap_eV": 0.0, "states_at_fermi_level_per_eV_per_atom": 0.32, "unenhanced_sommerfeld_coefficient_mJ_per_K2_per_mol_of_atoms": 0.77, "density_g_per_cm3": 4.6, "volume_Å3_per_atom": 21.24, "magnetic_order": "ferromagnetic", "kind_of_order_is_decided_in_this_method": true, "net_moment_μB_per_formula_unit": 15.0, "dimensions_of_bonding": 3, "is_polar": false, "nearest_neighbours_Å": {"Cr–Se": 2.57, "Mn–Se": 2.61, "Na–Se": 2.96}, "neighbours": {"Na1": "6 Se at 3.00 Å [NaSe₆ octahedron, angles 80 to 100°]", "Na2": "6 Se at 2.96 Å [NaSe₆ octahedron, angles 78 to 102°]", "Mn": "6 Se at 2.61 Å [MnSe₆ octahedron, angles 85 to 95°]", "Cr": "6 Se at 2.57 Å [CrSe₆ octahedron]", "Se1": "3 Mn at 2.61 Å and 3 Na at 2.96 Å", "Se2": "1 Cr at 2.57 Å, 2 Mn at 2.61 Å and 3 Na (2 at 2.96 and 1 at 3.00 Å)"}, "shortest_distances_of_other_pairs_Å": {"Na–Na": 3.79, "Mn–Mn": 3.79, "Mn–Cr": 3.79}, "lowest_mixture_of_other_formulas": [{"formula": "NaMnSe2", "space_group": "R-3m", "share_of_atoms": 0.75, "formation_energy_eV_per_atom": -1.007, "structure_is_by_analogy": true}, {"formula": "NaCrSe2", "space_group": "R-3m", "share_of_atoms": 0.25, "formation_energy_eV_per_atom": -1.105, "structure_is_from": "the Materials Project"}], "energy_above_that_mixture_meV_per_atom": 2}, "structure": {"cell": {"a": 7.57, "c": 20.543}, "sites": [["Na", "3a", 0, 0, 0], ["Na", "9e", 0.5, 0, 0], ["Mn", "9d", 0.5, 0, 0.5], ["Cr", "3b", 0, 0, 0.5], ["Se", "6c", 0, 0, 0.2359], ["Se", "18h", 0.1639, 0.8361, 0.5683]], "relaxed_in": "r²SCAN", "before_relaxation": {"source": "a calculated one from the Alexandria database", "space_group": "R-3m", "cell": {"a": 7.589, "c": 20.754}, "sites": [["Na", "3a", 0, 0, 0], ["Na", "9e", 0.5, 0, 0], ["Mn", "9d", 0.5, 0, 0.5], ["Cr", "3b", 0, 0, 0.5], ["Se", "6c", 0, 0, 0.234], ["Se", "18h", 0.1638, 0.8362, 0.5674]]}}, "notes_on_the_results": {"notes": ["Through its 6 Se, Na1 shares edges with 6 Na and 6 Mn, and corners with 6 Cr. Through its 6 Se, Na2 shares edges with 6 Na, 4 Mn and 2 Cr, and corners with 6 Mn. Through its 6 Se, Mn shares edges with 6 Na, 4 Mn and 2 Cr, and corners with 6 Na. Through its 6 Se, Cr shares edges with 6 Na and 6 Mn, and corners with 6 Na.", "The formation energy is relative to bcc Na, antiferromagnetic δ-Mn (lower in r²SCAN than its usual form), antiferromagnetic bcc Cr and trigonal Se.", "The relaxed crystal is itself among the listed phases, one from Alexandria."]}, "run_times": {"relaxation_and_ground_state": ["The learned potential PET-OMat, first guess at the structure, which DFT may not use (16 atoms): 7 s on 4 vCPUs (Intel Xeon).", "r²SCAN single point, 3 runs (16 atoms, spin-polarised): from 22 s (3×3×3 k-mesh) to 31 s (100 k-points, light settings) on 4 vCPUs (Intel Xeon), summing to 84 s.", "r²SCAN single point, 13 runs (spin-polarised): from 8 s (16 atoms, 100 k-points, light settings) to 3.4 min (64 atoms, 196 k-points) on 16 vCPUs, summing to 11 min.", "r²SCAN relaxation, 2 runs (spin-polarised): 27 s (16 atoms, 5×5×5 k-mesh, 6 steps) and 2.2 min (32 atoms, 392 k-points, 5 steps) on 16 vCPUs (Intel Xeon).", "r²SCAN single point with band energies, 2 runs (16 atoms, 784 k-points, spin-polarised): 34 s (bands at 90 k-points) and 55 s (bands at 3 k-points) on 16 vCPUs.", "Together these used 4.2 vCPU-hours."]}}